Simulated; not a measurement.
{"formula": "RbO2", "space_group": "Immm", "property": "Bader charges", "method": {"name": "r²SCAN, with Bader's analysis of the density", "program": "our DFT code", "known_error": "In our tests on over 100 crystals, our DFT code's and VASP's mean charges of an element differed by 0.01 e in the median, and by about 0.3 e at most, in perchlorates, where our DFT code's match a calculation with all the electrons."}, "notes": ["A Bader charge is not an oxidation state: in a salt it's usually smaller, and in an alloy it also counts how the atoms share the space.", "Our own script averages the atoms' charges, and gives any maximum of the density on a bond between two like atoms of a non-metal or metalloid to those atoms.", "The remaining notes are on the crystal's structure and ground state.", "Where the moments lie on non-metals, the gap in r²SCAN can be far narrower than a hybrid functional's.", "r²SCAN can choose the wrong magnetic order, or give one to a crystal that really has none."], "caution": "The crystal's structure or ground state is in some doubt; see the notes after the results.", "values": {"mean_charges_e": {"Rb": 0.89, "O": -0.44}, "mean_basin_volumes_Å3": {"Rb": 25.4, "O": 16.8}}, "structure": {"cell": {"a": 3.895, "b": 4.317, "c": 7.002}, "sites": [["Rb", "2a", 0, 0, 0], ["O", "4i", 0, 0, 0.4049]], "relaxed_in": "r²SCAN", "starting_structure": "a measured one from the Crystallography Open Database"}, "ground_state": {"method": "r²SCAN", "program": "our DFT code", "energy_above_hull_meV_per_atom": 0, "magnetic_order": "ferromagnetic", "kind_of_order_is_decided_in_this_method": false}, "notes_on_the_results": {"notes": ["The remaining notes are on the crystal's structure and ground state.", "Its volume ends 8% smaller than in the measured structure from which it began, which is beyond the usual error.", "The crystal's relaxation began in space group I4/mmm with 3 atoms in the primitive cell, and didn't keep that symmetry.", "The magnetic order is undecided, since an order that lay near or below parallel spins in rougher runs has no final run on this structure.", "The gap depends on the magnetic order: on the k-points of the final runs in r²SCAN, an order with opposed spins at +2.9 meV per O has a gap about 0.3 eV wider than the given order's."]}, "run_times": {"this_property": ["Our DFT code, r²SCAN single point with Bader charges (6 atoms, 375 k-points, spin-polarised): 37 s on 4 vCPUs (AMD EPYC)."]}}